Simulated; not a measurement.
{"case": "Cl as an interstitial at the interface of MoSi₂(110) on Si(111)", "method": "The results below are calculated by density functional theory, and not measured. Each follows the name of its functional. The learned potential PET-MAD relaxed 321 starting structures. From its lowest, the roomiest holes and displacements of the best, r²SCAN in our DFT code (PAW, 500 eV, Gaussian smearing of 0.1 eV) relaxed 36 to 0.02 eV/Å on a shifted 3×3 k-mesh, and gave the listed sites' values on 6×6. The slab has a dipole correction. Its two ends are held, at the distance that PET-MAD's relaxation or else the clean cell gave, unless r²SCAN's stress across it was over 0.3 GPa and so reset that. HSE06, also in our DFT code, ran on the whole cell at r²SCAN's structures. Its value is its difference from r²SCAN on 4×4, added to r²SCAN's. Taking that on 3×3 instead moves the energies and shifts that are given by up to 0.04 eV. For 3 of HSE06's sites our DFT code warned that a state with a gap or unpaired electrons might lie lower, which wasn't pursued. Band edges are the bulk crystal's in the same functional, placed in the cell by the potential at its atoms. For the lower density, only each region's lowest site, and any undistorted rival of a distorted one, were relaxed again by r²SCAN in a wider cell, with spin where they had it and values on 3×3. The meshes leave a change of under about 0.03 eV between the densities unresolved. A site has spin only where a moment is given. Nothing has spin–orbit coupling.", "check_against_measurements": "This method failed its check against measurements: r²SCAN missed 14 segregation and partition energies at silicides and germanides by 0.46 eV (root mean square), against 0.28 eV for guessing zero, though nearly all of those rest on one study each and about half weren't at equilibrium. Its shifts at the lowest site missed 22 measured changes in the effective barrier, mostly at unknown densities of dopant, by 0.26 eV, against 0.29 eV for guessing no change, and had the right sign for only 11 of the 15 that were 0.1 eV or more. No measurement tested the segregation energy from the semiconductor's interior, which site is lowest, the barriers themselves, or any value in HSE06 or at the lower density.", "numerical_checks": "In 24 cases at contacts, r²SCAN single points in VASP came within 0.08 eV of our DFT code's for one segregation energy each and any shift, and a finer k-mesh moved those by up to 0.04 eV. A longer search found no lower site for that energy but for a form of Se in Si that only a dense sheet can take. A slab thinner by a fifth moved four dopants' energies at one contact by up to 0.07 eV from the semiconductor's interior and 0.13 eV from the metal's.", "limits": "This is one ordered interface at 0 K, with one dopant atom in each cell. It has no steps, dislocations, vacancies, clusters or second phases, which can dominate a real sample, and nothing tests whether so much of the dopant would dissolve.", "interface": "Calculated figures here are r²SCAN's, unless another method is named. MoSi₂ (C11b, space group I4/mmm, with a = 3.20 and c = 7.82 Å before straining) is laid with its (110) face on Si(111), and its [0 0 1] direction along the semiconductor's [1 −1 0]. The semiconductor has r²SCAN's own lattice, and the contact is strained to fit it, by −1.5% along that direction and −1.8% across it. That leaves it under a mean compression of 7.0 GPa, which a relaxed film lacks. That stress raises a dopant's energy inside the contact by about 0.22 eV for each 5 Å³ that it adds, and does the opposite for one that shrinks the crystal. This orientation was picked because it fits a small cell, and needn't be the one in which a real film grows. The Si ends in a plane of 4 Si. The next plane has 4 Si, and the one over it 6 Si and 3 Mo. At the interface, 4 Si lie off the contact's own sites, and are counted with it. The bonds from the semiconductor to the contact, up to 1.2 times the sum of the covalent radii, are 4 Si–Si of 2.34 to 2.37 Å. The slab has 29 Å of the semiconductor under 16 Å of the contact. The contact's far face is held on the strained crystal's sites, and is bare. Hydrogen closes every bond of the semiconductor's far face. The learned potential PET-MAD searched over where each crystal ends and how the two lie, with single atoms of Mo and Si added or removed, and r²SCAN relaxed 8 of its lowest structures. The lowest of those was taken. Short anneals with that potential then found no lower arrangement of the same atoms, and in r²SCAN another is only 0.05 eV higher. The search may have missed a lower structure, and kept only abrupt ones, so any mixing or further reaction of the two crystals is left out. The structure wasn't compared with a measured one.", "definitions": "The segregation energy is that of the cell with Cl on the lowest site found at the interface, less that with it on the lowest found in one side's interior, both as an interstitial. It is negative where the dopant prefers the interface, which reaches from about 3.1 Å under the boundary to 4.2 Å over it. The boundary is the height at which Si, below, meets MoSi₂. The energies in sites count from that lowest site at the interface. Every cell is neutral and has one dopant, so in an interior too the dopants form a sheet. Its carriers can pass to the other side, 1 to 2 nm away, so that reference isn't a bulk crystal's at a set Fermi level. The shift is the doped cell's barrier for electrons less the clean cell's, from the electrostatic potential at the deep atoms of each side, so that it includes any band bending in the first 1 to 2 nm. The barrier for holes changes by as much the other way. A barrier lies between the Fermi level and a band edge of bulk Si, and is negative where the Fermi level is in that band. Cl was also tried in place of Mo or Si, with DFT only where the potential put that near the lowest. Sites that replace different atoms are compared at the chemical potentials that the crystals Si and MoSi₂ set.", "warnings": ["Some of these results are doubtful; see the notes after them."], "dopant_density_in_1e14_per_cm2": 1.95, "segregation_energy_eV": {"from the interior of Si": {"r2SCAN": -2.41, "HSE06": -2.5}, "from the interior of MoSi₂": {"r2SCAN": -9.07, "HSE06": -9.37}}, "electron_barrier_shift_eV": {"r2SCAN": 0.09, "HSE06": 0.11}, "lowest_site_at_the_interface": {"relaxed_in": "r2SCAN", "place": "the interface", "sort": "as an interstitial", "height_over_the_boundary_A": 0.9, "neighbours": "1 Mo at 2.48 Å"}, "partition_energy_eV": {"inside MoSi₂ less inside Si": {"r2SCAN": 6.66, "HSE06": 6.88}}, "barriers_eV": {"r2SCAN": {"clean": {"for electrons": 0.31, "for holes": 0.47}, "doped": {"for electrons": 0.4, "for holes": 0.38}}, "HSE06": {"clean": {"for electrons": 0.44, "for holes": 0.71}, "doped": {"for electrons": 0.55, "for holes": 0.6}}}, "at_a_lower_density_in_r2SCAN": {"dopant_density_in_1e14_per_cm2": 0.49, "segregation_energy_eV": {"from the interior of Si": -2.92, "from the interior of MoSi₂": null}, "electron_barrier_shift_eV": -0.02, "neighbours_at_the_interface": "1 Mo at 2.47 Å"}, "over_all_sorts_of_site_in_r2SCAN": {"lowest_sort": {"at the interface": "in place of Si", "inside Si": "as an interstitial", "inside MoSi₂": "in place of Si"}, "segregation_energy_eV": {"from the interior of Si": -3.16, "from the interior of MoSi₂": -4.92}, "electron_barrier_shift_eV": -0.31}, "sites": [{"relaxed_in": "r2SCAN", "place": "the interior of Si", "sort": "as an interstitial", "height_over_the_boundary_A": -15.7, "neighbours": "2 Si at 2.19 Å", "largest_move_of_another_atom_A": 0.7, "counts_as_the_interface": false, "energy_eV": {"r2SCAN": 2.41, "HSE06": 2.5}, "raises_the_upper_ends_levels_against_the_lowers_by_eV": {"r2SCAN": 0.4}}, {"relaxed_in": "r2SCAN", "place": "the interface", "sort": "as an interstitial", "height_over_the_boundary_A": 0.6, "neighbours": "1 Si at 2.25 Å", "largest_move_of_another_atom_A": 1.2, "counts_as_the_interface": true, "energy_eV": {"r2SCAN": 0.31}, "electron_barrier_shift_eV": {"r2SCAN": 0.22}}, {"relaxed_in": "r2SCAN", "place": "the interface", "sort": "as an interstitial", "height_over_the_boundary_A": 0.6, "neighbours": "1 Si at 2.20 Å and 1 Mo at 2.62 Å", "largest_move_of_another_atom_A": 0.7, "counts_as_the_interface": true, "energy_eV": {"r2SCAN": 0.32}, "electron_barrier_shift_eV": {"r2SCAN": -0.21}}, {"relaxed_in": "r2SCAN", "place": "the first atomic layer of MoSi₂", "sort": "in place of Si", "height_over_the_boundary_A": 0.7, "neighbours": "1 Si at 2.12 Å and 1 Mo at 2.57 Å", "replaces_atom": 78, "moved_off_that_site_A": 1.1, "counts_as_the_interface": true, "energy_eV": {"r2SCAN": -0.75, "HSE06": -0.53}, "electron_barrier_shift_eV": {"r2SCAN": -0.31, "HSE06": -0.38}}, {"relaxed_in": "r2SCAN", "place": "the interface", "sort": "as an interstitial", "height_over_the_boundary_A": 0.8, "neighbours": "1 Si at 2.31 Å and 1 Mo at 2.48 Å", "largest_move_of_another_atom_A": 0.7, "counts_as_the_interface": true, "energy_eV": {"r2SCAN": 0.03, "HSE06": 0.01}, "electron_barrier_shift_eV": {"r2SCAN": -0.11, "HSE06": -0.19}}, {"relaxed_in": "r2SCAN", "place": "the interface", "sort": "as an interstitial", "height_over_the_boundary_A": 0.9, "neighbours": "1 Mo at 2.48 Å", "counts_as_the_interface": true, "energy_eV": {"r2SCAN": 0.0, "HSE06": 0.0}, "electron_barrier_shift_eV": {"r2SCAN": 0.09, "HSE06": 0.11}}, {"relaxed_in": "r2SCAN", "place": "the interior of MoSi₂", "sort": "as an interstitial", "height_over_the_boundary_A": 6.7, "neighbours": "1 Si at 2.11 Å and 2 Mo at 2.24 to 2.26 Å", "largest_move_of_another_atom_A": 0.8, "counts_as_the_interface": false, "energy_eV": {"r2SCAN": 9.07, "HSE06": 9.37}}, {"relaxed_in": "r2SCAN", "place": "the interior of MoSi₂", "sort": "in place of Si", "height_over_the_boundary_A": 7.5, "neighbours": "5 Mo at 2.46 to 2.87 Å and 5 Si at 2.63 to 2.79 Å", "replaces_atom": 105, "counts_as_the_interface": false, "energy_eV": {"r2SCAN": 4.18}, "raises_the_upper_ends_levels_against_the_lowers_by_eV": {"r2SCAN": 0.13}}, {"relaxed_in": "r2SCAN", "place": "the interior of MoSi₂", "sort": "in place of Si", "height_over_the_boundary_A": 7.7, "neighbours": "5 Mo at 2.47 to 2.95 Å and 5 Si at 2.64 to 2.73 Å", "replaces_atom": 96, "counts_as_the_interface": false, "energy_eV": {"r2SCAN": 4.17}}], "change_in_an_electrons_potential_energy": {"about": "In r²SCAN, with the dopant on that lowest site: the median over the other atoms in slices of 4 Å, against the deep atoms of Si.", "height_over_the_boundary_A": [-30, -27, -23, -18, -14, -10, -6, -2, 2, 6, 10, 13, 17], "eV": [0.0, 0.0, 0.0, 0.0, 0.0, 0.0, -0.02, -0.04, -0.01, -0.02, -0.05, -0.09, -0.12]}, "why_null": ["For the lower density's energy from MoSi₂: the wider cell rearranged away from the dopant."], "structures": {"about": "Cartesian positions in Å, both relaxed in r²SCAN. The doped one has the lowest site at the interface, and began from PET-MAD's relaxed structure. Atoms count from 1.", "cell": [[7.6993, 0.0, 0.0], [-3.8496, 6.6678, 0.0], [0.0, 0.0, 61.3805]], "boundary_z": 38.17, "held_atoms": [1, 2, 8, 9, 15, 16, 22, 23, 29, 30, 31, 32, 122, 123, 124, 125, 126, 127, 134, 135, 136, 137, 138, 139, 146, 147, 148, 149, 150, 151], "clean": ["Si -1.913 3.330 7.995", "Si 0.012 4.442 8.755", "Si 0.013 4.442 11.109", "Si 1.937 5.554 11.895", "Si 1.938 5.554 14.252", "Si -3.837 6.665 15.038", "Si -3.837 6.665 17.395", "Si -3.837 6.664 7.995", "Si 1.937 1.108 8.755", "Si 1.938 1.108 11.109", "Si 3.862 2.220 11.895", "Si 3.862 2.220 14.252", "Si -1.913 3.331 15.038", "Si -1.912 3.331 17.395", "Si 1.937 3.331 7.995", "Si 3.862 4.442 8.755", "Si 3.862 4.442 11.109", "Si -1.912 5.553 11.896", "Si -1.912 5.554 14.252", "Si 0.012 6.665 15.037", "Si 0.013 6.665 17.394", "Si 0.012 6.664 7.995", "Si 5.787 1.108 8.755", "Si 5.787 1.108 11.109", "Si 0.012 2.220 11.896", "Si 0.013 2.220 14.252", "Si 1.937 3.331 15.037", "Si 1.938 3.332 17.394", "H -1.912 3.331 6.500", "H -3.838 6.665 6.500", "H 1.937 3.331 6.500", "H 0.012 6.664 6.500", "Si 1.937 1.109 18.180", "Si 1.937 1.109 20.537", "Si 3.861 2.221 21.324", "Si 3.861 2.221 23.682", "Si -1.913 3.333 24.465", "Si -1.913 3.332 26.822", "Si 0.010 4.443 27.612", "Si 0.007 4.442 29.970", "Si 1.933 5.554 30.750", "Si 0.013 4.443 18.180", "Si 0.013 4.444 20.537", "Si 1.937 5.555 21.326", "Si 1.937 5.555 23.684", "Si -3.836 6.668 24.465", "Si -3.834 6.669 26.821", "Si 1.937 1.111 27.620", "Si 1.939 1.112 29.983", "Si 3.874 2.230 30.744", "Si 5.786 1.109 18.181", "Si 5.787 1.109 20.539", "Si 0.012 2.221 21.322", "Si 0.012 2.222 23.679", "Si 1.936 3.332 24.469", "Si 1.935 3.332 26.827", "Si 3.861 4.447 27.604", "Si 3.860 4.449 29.958", "Si -1.918 5.552 30.759", "Si 3.862 4.443 18.181", "Si 3.862 4.443 20.538", "Si -1.912 5.555 21.322", "Si -1.912 5.555 23.679", "Si 0.010 6.666 24.469", "Si 0.010 6.666 26.826", "Si 5.788 1.109 27.604", "Si 5.788 1.107 29.958", "Si 0.004 2.220 30.759", "Si 1.926 5.549 33.108", "Si 3.847 6.659 33.900", "Si 3.828 6.648 36.260", "Si 1.901 1.090 37.035", "Si 1.814 1.041 39.370", "Si 3.888 2.237 33.097", "Si -1.900 3.342 33.954", "Si -1.870 3.360 36.341", "Si 0.089 4.489 37.022", "Si 0.839 4.923 39.224", "Si -1.922 5.551 33.118", "Si 3.850 0.017 33.863", "Si 3.852 0.022 36.209", "Si 5.766 1.119 37.038", "Si 5.551 0.653 39.332", "Si 0.002 2.217 33.118", "Si 1.945 3.314 33.862", "Si 1.949 3.313 36.208", "Si 3.854 4.425 37.037", "Si 3.348 4.470 39.333", "Mo 3.651 2.101 41.125", "Si 0.976 6.480 41.372", "Si 2.255 4.263 41.372", "Mo 5.531 3.187 43.516", "Si 6.825 0.958 43.441", "Si 4.248 5.422 43.442", "Mo -0.229 4.306 45.781", "Si 1.061 2.067 45.776", "Si -1.523 6.543 45.776", "Mo -0.219 4.312 41.411", "Si 0.972 2.150 41.175", "Si -1.497 6.425 41.176", "Mo 1.708 5.424 43.544", "Si 3.007 3.172 43.493", "Si 4.256 1.008 43.493", "Mo 3.632 6.535 45.767", "Si 4.909 4.299 45.766", "Si 6.182 2.091 45.766", "Mo 3.594 6.514 41.117", "Si 4.988 4.286 41.163", "Si 6.212 2.166 41.162", "Mo 1.692 0.970 43.429", "Si -0.880 5.413 43.540", "Si 0.402 3.188 43.540", "Mo 3.610 2.077 45.772", "Si 1.062 6.522 45.786", "Si 2.334 4.316 45.786", "Mo 1.698 5.418 48.053", "Si 2.986 3.185 48.056", "Si 4.257 0.983 48.056", "Mo 3.622 6.529 50.330", "Si 4.912 4.296 50.329", "Si 6.182 2.094 50.328", "Mo 1.698 0.973 52.604", "Si -0.863 5.409 52.604", "Si 0.409 3.205 52.604", "Mo 3.623 2.084 54.880", "Si 1.062 6.520 54.880", "Si 2.334 4.316 54.880", "Mo 1.697 0.973 48.056", "Si -0.865 5.408 48.056", "Si 0.407 3.204 48.056", "Mo 3.623 2.084 50.331", "Si 1.063 6.519 50.331", "Si 2.333 4.317 50.331", "Mo 5.548 3.196 52.604", "Si 6.837 0.963 52.604", "Si 4.259 5.428 52.604", "Mo -0.227 4.307 54.880", "Si 1.062 2.075 54.880", "Si -1.516 6.539 54.880", "Mo 5.544 3.194 48.049", "Si 6.837 0.962 48.048", "Si 4.257 5.429 48.048", "Mo -0.227 4.307 50.329", "Si 1.062 2.073 50.331", "Si -1.517 6.540 50.331", "Mo 1.698 5.418 52.604", "Si 2.987 3.186 52.604", "Si 4.259 0.983 52.604", "Mo 3.623 6.529 54.880", "Si 4.912 4.297 54.880", "Si 6.184 2.094 54.880"], "doped": ["Si -1.913 3.330 7.786", "Si 0.012 4.442 8.546", "Si 0.023 4.447 10.902", "Si 1.949 5.560 11.690", "Si 1.957 5.564 14.048", "Si -3.816 6.676 14.835", "Si -3.808 6.680 17.193", "Si -3.837 6.664 7.786", "Si 1.937 1.108 8.546", "Si 1.948 1.113 10.902", "Si 3.874 2.226 11.690", "Si 3.882 2.230 14.048", "Si -1.891 3.342 14.836", "Si -1.883 3.347 17.195", "Si 1.937 3.331 7.786", "Si 3.862 4.442 8.545", "Si 3.873 4.447 10.901", "Si -1.901 5.559 11.690", "Si -1.892 5.564 14.048", "Si 0.033 6.676 14.835", "Si 0.042 6.680 17.194", "Si 0.012 6.664 7.786", "Si 5.787 1.108 8.545", "Si 5.798 1.113 10.901", "Si 0.024 2.226 11.690", "Si 0.032 2.230 14.048", "Si 1.958 3.342 14.835", "Si 1.966 3.347 17.194", "H -1.912 3.331 6.291", "H -3.838 6.665 6.291", "H 1.937 3.331 6.291", "H 0.012 6.664 6.291", "Si 1.967 1.125 17.981", "Si 1.975 1.129 20.340", "Si 3.902 2.242 21.124", "Si 3.911 2.246 23.481", "Si -1.866 3.357 24.275", "Si -1.859 3.361 26.634", "Si 0.073 4.476 27.401", "Si 0.083 4.482 29.752", "Si 1.995 5.587 30.579", "Si 0.043 4.459 17.983", "Si 0.051 4.463 20.342", "Si 1.977 5.575 21.130", "Si 1.985 5.580 23.490", "Si -3.788 6.692 24.278", "Si -3.780 6.697 26.639", "Si 1.995 1.141 27.432", "Si 2.002 1.146 29.797", "Si 3.932 2.261 30.580", "Si 5.817 1.124 17.981", "Si 5.826 1.128 20.339", "Si 0.051 2.241 21.128", "Si 0.059 2.245 23.488", "Si 1.988 3.355 24.271", "Si 1.996 3.359 26.628", "Si 3.916 4.474 27.423", "Si 3.922 4.479 29.783", "Si -1.838 5.576 30.551", "Si 3.892 4.459 17.981", "Si 3.900 4.464 20.340", "Si -1.873 5.575 21.129", "Si -1.866 5.579 23.488", "Si 0.059 6.694 24.272", "Si 0.066 6.701 26.629", "Si 5.842 1.139 27.424", "Si 5.848 1.142 29.784", "Si 0.069 2.273 30.554", "Si 1.999 5.591 32.946", "Si 3.960 6.721 33.610", "Si 3.983 6.732 35.929", "Si 1.982 1.136 36.956", "Si 1.601 0.916 39.339", "Si 3.946 2.269 32.942", "Si -1.839 3.375 33.789", "Si -1.841 3.371 36.194", "Si 0.109 4.498 36.879", "Si 0.727 4.859 39.134", "Si -1.824 5.572 32.904", "Si 3.914 0.048 33.720", "Si 3.921 0.041 36.083", "Si 5.923 1.075 36.789", "Si 5.885 0.299 39.014", "Si 0.072 2.288 32.908", "Si 2.008 3.354 33.720", "Si 2.004 3.361 36.084", "Si 3.901 4.574 36.793", "Si 3.215 4.930 39.019", "Mo 3.608 2.073 41.314", "Si 1.006 6.534 41.219", "Si 2.319 4.258 41.217", "Mo 5.532 3.186 43.552", "Si 6.818 0.946 43.465", "Si 4.235 5.420 43.463", "Mo -0.234 4.303 45.792", "Si 1.051 2.065 45.767", "Si -1.530 6.534 45.766", "Mo -0.237 4.300 41.370", "Si 0.984 2.170 41.153", "Si -1.471 6.423 41.151", "Mo 1.699 5.418 43.518", "Si 2.975 3.180 43.490", "Si 4.248 0.974 43.489", "Mo 3.617 6.526 45.781", "Si 4.899 4.295 45.775", "Si 6.174 2.084 45.775", "Mo 3.609 6.522 41.077", "Si 4.944 4.275 41.278", "Si 6.182 2.131 41.283", "Mo 1.668 0.955 43.455", "Si -0.881 5.409 43.516", "Si 0.400 3.189 43.517", "Mo 3.601 2.072 45.784", "Si 1.052 6.512 45.770", "Si 2.322 4.311 45.770", "Mo 1.692 5.415 48.060", "Si 2.978 3.182 48.050", "Si 4.250 0.977 48.050", "Mo 3.619 6.528 50.334", "Si 4.908 4.296 50.327", "Si 6.180 2.091 50.327", "Mo 1.698 0.973 52.604", "Si -0.863 5.409 52.604", "Si 0.409 3.205 52.604", "Mo 3.623 2.084 54.881", "Si 1.062 6.520 54.881", "Si 2.334 4.316 54.881", "Mo 1.690 0.968 48.060", "Si -0.870 5.405 48.050", "Si 0.402 3.200 48.050", "Mo 3.620 2.083 50.333", "Si 1.059 6.518 50.328", "Si 2.330 4.314 50.327", "Mo 5.548 3.196 52.604", "Si 6.837 0.963 52.604", "Si 4.259 5.428 52.604", "Mo -0.227 4.307 54.881", "Si 1.062 2.075 54.881", "Si -1.516 6.539 54.881", "Mo 5.539 3.191 48.057", "Si 6.830 0.959 48.049", "Si 4.251 5.424 48.049", "Mo -0.231 4.305 50.332", "Si 1.059 2.073 50.327", "Si -1.519 6.537 50.327", "Mo 1.698 5.418 52.604", "Si 2.987 3.186 52.604", "Si 4.259 0.983 52.604", "Mo 3.623 6.529 54.881", "Si 4.912 4.297 54.881", "Si 6.184 2.094 54.881", "Cl 4.259 2.431 38.945"]}, "notes_on_the_results": {"warnings": ["At the interface r²SCAN puts Cl 0.75 eV lower in place of Si, so the main values aren't those of its lowest site.", "In r²SCAN a site at the interface is only 0.03 eV over the interface's lowest and gives a shift of −0.11 eV, so the shift hangs on which is taken.", "On some of the other sites r²SCAN's Fermi level reaches a band edge, which limits their shifts.", "In r²SCAN the fit leaves MoSi₂ under a mean pressure of 7.0 GPa, which can move a misfitting dopant's energy there by tenths of an eV from a relaxed film's.", "In r²SCAN the segregation energy from Si changes by −0.51 eV at the lower density, so the main value isn't a lone dopant's.", "Inside MoSi₂, r²SCAN puts Cl 4.90 eV lower in place of Si, so the main value from there isn't counted from its lowest site.", "Inside Si, a form with Cl in place of Si was set aside, in which an atom beside Cl bonds to one beside its copy in the next cell, as only a dense sheet allows. In this cell r²SCAN puts it 0.69 eV under the lowest site that is listed there, on the relaxations' k-mesh."]}, "run_times": ["r²SCAN relaxation in our DFT code, 63 runs (151 to 152 atoms): 133 to 2,810 s each on 16 vCPUs (AMD EPYC, Intel Xeon).", "search of the dopant's sites with the learned potential PET-MAD (151 atoms): 788 s on 16 vCPUs (AMD EPYC).", "r²SCAN single point in our DFT code, 24 runs (2 to 152 atoms): 3 to 569 s each on 16 vCPUs (AMD EPYC).", "HSE06 single point in our DFT code, 12 runs (151 to 152 atoms): 214 to 497 s each on 32 vCPUs (AMD EPYC).", "HSE06 single point in our DFT code (2 atoms): 7 s on 16 vCPUs (AMD EPYC).", "r²SCAN relaxation in our DFT code, 5 runs (604 to 605 atoms): 1,010 to 2,205 s each on 60 vCPUs (Intel Xeon).", "r²SCAN single point in our DFT code, 4 runs (604 to 605 atoms): 252 to 1,232 s each on 60 vCPUs (AMD EPYC, Intel Xeon).", "r²SCAN band edges of a bulk crystal in our DFT code, 2 runs (2 atoms): 5 s each on 16 vCPUs (AMD EPYC).", "HSE06 band edges of a bulk crystal in our DFT code (2 atoms): 7 s on 16 vCPUs (AMD EPYC)."]}